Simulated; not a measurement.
{"formula": "Sc4PdPt2Zn", "space_group": "R-3m", "property": "relaxed structure and formation energy", "method": {"name": "r²SCAN", "program": "dft", "known_error": "On alloys and other crystals with few anions or none in our tests, it missed measured formation enthalpies by 0.05 eV per atom and volumes by 1.5% on average. Its competing phases and elements may have used one too. Put on one zero, their energies agreed within 0.13 meV per atom in nine of ten, but about one magnetic run in fifty ended in another state."}, "notes": ["A learned potential took the relaxation's first steps, and DFT finished it. No distortion of lower symmetry was looked for, except any that an order of spins or orbitals brings, so the crystal may be unstable against one.", "The values with spin–orbit coupling rest on a further run, with no atom moved. All the others leave it out.", "The hull is built from a list of measured and predicted phases of these elements, in the same method. Most of those were relaxed by a learned potential and then loosely by DFT, which in a few left the potential's cell as it was.", "In our tests the cohesive energies of 22 transition metals missed by 0.4 eV per atom on average, and a compound carries its elements' errors in proportion.", "The states at the Fermi level are averaged over about 0.1 eV.", "A label such as Sc1 counts that element's sites, in the structure's order.", "The formation energy is relative to hcp Sc (ferromagnetic in r²SCAN, unlike the real metal; the moments lower that metal by about 40 meV per Sc atom), fcc Pd (ferromagnetic in r²SCAN, unlike the real metal; the moments lower that metal by about 10 meV per Pd atom), fcc Pt and hcp Zn.", "Our list of phases has no other structure of this formula, so none was compared."], "structure": {"cell": {"a": 4.657, "c": 22.803}, "sites": [["Sc", "6c", 0, 0, 0.124], ["Sc", "6c", 0, 0, 0.374], ["Pd", "3a", 0, 0, 0], ["Pt", "6c", 0, 0, 0.2486], ["Zn", "3b", 0, 0, 0.5]], "relaxed_in": "r²SCAN", "before_relaxation": {"source": "a calculated one from the Alexandria database", "space_group": "R-3m", "cell": {"a": 4.678, "c": 22.96}, "sites": [["Sc", "6c", 0, 0, 0.1239], ["Sc", "6c", 0, 0, 0.3739], ["Pd", "3a", 0, 0, 0], ["Pt", "6c", 0, 0, 0.2484], ["Zn", "3b", 0, 0, 0.5]]}}, "values": {"formation_energy_eV_per_atom": -1.009, "energy_above_hull_meV_per_atom": 3, "cohesive_energy_eV_per_atom": 5.14, "band_gap_eV": 0.0, "states_at_fermi_level_per_eV_per_atom": 0.6, "unenhanced_sommerfeld_coefficient_mJ_per_K2_per_mol_of_atoms": 1.42, "density_g_per_cm3": 8.63, "volume_Å3_per_atom": 17.85, "magnetic_order": "none", "formation_energy_with_spin_orbit_eV_per_atom": -1.003, "band_gap_with_spin_orbit_eV": 0.0, "states_at_fermi_level_with_spin_orbit_per_eV_per_atom": 0.58, "dimensions_of_bonding": 3, "is_polar": false, "nearest_neighbours_Å": {"Sc–Pd": 2.83, "Sc–Pt": 2.83, "Sc–Zn": 2.86}, "neighbours": {"Sc1": "1 Pd at 2.83 Å, 4 Pt (3 at 2.83 and 1 at 2.84 Å), 3 Zn at 2.86 Å and 6 Sc (3 at 3.29 and 3 at 3.32 Å)", "Sc2": "3 Pd at 2.84 Å, 4 Pt (1 at 2.86 and 3 at 2.87 Å), 1 Zn at 2.87 Å and 6 Sc (3 at 3.27 and 3 at 3.29 Å)", "Pd": "8 Sc (2 at 2.83 and 6 at 2.84 Å) and 6 Pt at 3.31 Å", "Pt": "8 Sc at 2.83 to 2.87 Å, 3 Zn at 3.27 Å and 3 Pd at 3.31 Å", "Zn": "8 Sc (6 at 2.86 and 2 at 2.87 Å) and 6 Pt at 3.27 Å"}, "lowest_mixture_of_other_formulas": [{"formula": "Sc2PdPt", "space_group": "Fm-3m", "share_of_atoms": 0.5, "formation_energy_eV_per_atom": -1.134, "structure_is_from": "the Materials Project"}, {"formula": "Sc2PtZn", "space_group": "Fm-3m", "share_of_atoms": 0.5, "formation_energy_eV_per_atom": -0.891, "structure_is_from": "the Materials Project"}], "energy_above_that_mixture_meV_per_atom": 3}, "notes_on_the_results": {"notes": ["The relaxed crystal is itself among the listed phases, one from Alexandria.", "No lower state came from starting with parallel spins."]}, "run_times": {"relaxation_and_ground_state": ["The learned potential PET-MAD, first guess at the structure, which DFT may not use (8 atoms): 16 s on 4 vCPUs (Intel Xeon).", "r²SCAN single point, 5 runs (8 atoms): from 8 s (256 k-points, light settings) to 22 s (784 k-points) on 4 vCPUs (AMD EPYC), summing to 72 s.", "r²SCAN relaxation (8 atoms, 256 k-points, 6 steps): 20 s on 4 vCPUs (AMD EPYC).", "r²SCAN single point with band energies (8 atoms, 338 k-points, bands at 154 k-points): 21 s on 4 vCPUs (AMD EPYC).", "r²SCAN single point with density of states (8 atoms, 196 k-points, 1,568-point k-mesh for the density of states): 24 s on 4 vCPUs (AMD EPYC).", "r²SCAN+SOC single point with density of states (8 atoms, 196 k-points, 1,568-point k-mesh for the density of states): 21 s on 16 vCPUs (AMD EPYC).", "Together these used 16 vCPU-minutes."]}}